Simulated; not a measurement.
{"material": "amorphous Ti₆₈La₃₂ oxide", "nominal_atomic_percent": {"La": 11.27, "O": 64.79, "Ti": 23.94}, "how_its_cells_were_made": "The learned potential PET-MAD-S 1.6 cooled 6 melts of about 100 atoms (starting temperature 3200 to 3800 K) at 70 to 84 K/ps, with its pressure corrected to DFT's, to 45% of their starting temperature, and then to 300 K in a few ps. VASP, in r²SCAN+rVV10 without spin, then relaxed each glass's atoms and volume at 0 K. Springs kept the hot anions from pairing. So fast a quench leaves more disorder than a real glass has, and the composition may really crystallise or unmix.", "cell": "Number 4 of 6. One cell's values scatter about the glass's.", "atoms_in_the_cell": {"La": 12, "O": 66, "Ti": 24}, "structure": {"method": "A learned potential's quench, last relaxed in r²SCAN+rVV10 by our DFT code.", "cubic_cell_side_angstrom": 11.025, "positions_angstrom": {"La": [[4.74, 6.48, 8.5], [7.4, 2.72, 9.67], [2.72, 2.84, 7.25], [4.7, 10.76, 8.54], [2.53, 8.66, 0.07], [10.3, 7.06, 9.71], [4.32, 2.81, 0.75], [1.44, 10.74, 4.6], [8.81, 0.63, 3.46], [9.86, 8.06, 5.29], [9.78, 1.38, 6.97], [5.87, 5.79, 4.57]], "O": [[6.43, 5.32, 7.03], [9.59, 2.45, 9.45], [1.15, 0.94, 8.03], [10.87, 1.39, 4.91], [2.23, 1.31, 0.73], [3.52, 1.85, 9.36], [6.84, 9.77, 3.54], [2.59, 6.79, 9.77], [3.97, 7.48, 1.78], [8.95, 5.94, 0.8], [2.86, 9.87, 6.93], [3.81, 7.13, 6.43], [0.23, 7.93, 0.66], [5.6, 1.08, 10.6], [10.15, 7.23, 2.94], [9.46, 10.64, 8.55], [10.33, 9.81, 3.82], [4.82, 8.56, 9.85], [2.08, 4.87, 6.28], [7.4, 2.2, 7.35], [2.59, 10.47, 9.62], [6.75, 1.06, 2.18], [6.45, 0.92, 4.84], [5.12, 8.14, 4.28], [0.75, 8.77, 9.06], [6.75, 9.15, 0.86], [10.98, 1.62, 2.46], [3.98, 10.56, 4.5], [2.28, 2.28, 4.84], [8.72, 8.82, 10.13], [4.73, 1.51, 6.95], [1.47, 6.19, 2.15], [9.29, 7.7, 7.59], [4.94, 3.57, 5.28], [2.11, 3.64, 2.8], [6.45, 6.57, 10.82], [7.45, 7.46, 5.45], [3.35, 5.67, 4.1], [4.27, 1.84, 3.0], [8.56, 2.76, 4.71], [6.5, 6.94, 2.39], [0.12, 0.37, 10.56], [6.84, 10.01, 8.99], [9.77, 10.26, 1.37], [0.61, 6.8, 5.93], [7.72, 4.94, 3.22], [4.85, 10.33, 1.87], [6.64, 3.97, 0.46], [2.33, 8.34, 4.69], [1.32, 3.13, 9.64], [0.22, 5.08, 10.89], [9.21, 5.45, 5.92], [10.92, 3.36, 7.39], [0.03, 4.12, 4.89], [8.11, 0.63, 10.93], [1.34, 9.95, 2.08], [8.2, 9.91, 6.23], [10.29, 4.28, 2.65], [7.04, 7.5, 8.44], [5.46, 9.35, 6.59], [0.19, 9.94, 6.44], [4.65, 4.41, 2.55], [3.11, 4.81, 0.49], [0.59, 5.47, 8.42], [8.84, 5.06, 8.74], [3.52, 4.53, 8.81]], "Ti": [[1.25, 10.02, 7.92], [8.03, 6.07, 7.43], [10.68, 3.85, 9.24], [3.87, 8.99, 5.59], [5.26, 0.34, 3.43], [6.44, 0.02, 0.76], [8.25, 9.28, 8.07], [3.19, 5.78, 2.14], [10.7, 5.76, 1.69], [7.26, 5.55, 1.23], [2.15, 5.07, 9.94], [0.7, 0.49, 1.27], [6.74, 9.1, 5.29], [3.63, 3.36, 3.86], [9.41, 10.55, 10.46], [9.12, 4.37, 4.26], [2.41, 6.58, 5.39], [10.7, 8.85, 2.14], [0.25, 5.08, 6.58], [6.63, 8.28, 10.22], [6.09, 2.21, 6.07], [1.92, 1.22, 9.82], [5.56, 8.44, 2.41], [0.72, 2.86, 3.81]]}}, "density": {"method": "The volume that VASP's r²SCAN+rVV10 gave after the learned potential's quench.", "known_error": "It was 4% from the measured density (root mean square) in 45 oxide glasses and dense films.", "g_per_cm3": 4.8}, "thermal_conductivity": {"method": "Calculated by the harmonic theory of Allen and Feldman, in r²SCAN+rVV10 without spin, by our plane-wave PAW DFT code. That relaxed the cell's atoms again at its volume, to 0.003 eV/Å, and found its force constants by perturbation theory, at 500 eV and Γ. They were interpolated to 4×4×4 wavevectors, with the long-ranged forces of the Born charges. A mode's diffusivity sums its couplings to the others by the heat flux, and we gave that sum's delta function a Gaussian's standard deviation of 1.1 meV, which is four spacings of the lower half of the modes. The modes have Bose–Einstein statistics, and the structure is frozen at every temperature. Anharmonicity, the long free paths of sound waves, any electrons' heat and a film's interfaces are left out.", "known_error": "It usually reads low, and it failed its check on films. For about 55 bulk oxide glasses at room temperature, it gave a median 0.8 of the measured value, and 0.65 to 1.1 for eight in ten. About a quarter of those were measured as diffusivities, which we multiplied by our own heat capacities. For 19 oxide and nitride films the median was 0.8 too, but that range was 0.5 to 1.6, and it predicted the changes between one laboratory's films no better than assuming none. In–Zn and In–Ga–Zn oxides read 0.45 to 0.75, and no oxide of Hf or Zr could be checked. Other temperatures are nearly unchecked, and the cold values can be much lower still, as Si₃N₄'s was at 100 K.", "at_300_k_w_per_m_k": 0.893, "along_x_y_and_z_at_300_k_w_per_m_k": [0.883, 0.872, 0.925], "by_temperature_w_per_m_k": {"100 K": 0.425, "150 K": 0.601, "200 K": 0.732, "250 K": 0.826, "300 K": 0.893, "400 K": 0.979, "500 K": 1.03, "600 K": 1.06}}, "dielectric_response": {"method": "Perturbation theory in r²SCAN+rVV10 by our DFT code, on a shifted 2×2×2 mesh, with the ions' part from the harmonic modes at Γ. One soft mode can dominate that part in a cell.", "known_error": "These weren't themselves checked against measurements. In 356 oxide cells both constants were a median 2% above those of a method in VASP, whose static constant erred by about 25% against measured oxides. That one was 1.6 to 1.8 times too high for five of nine films with much La or Zr, and only 0.4 to 0.6 of the four highest measured constants, those of Nb₂O₅, SrTa₂O₆, LaLuO₃ and a bismuth borate.", "electronic_dielectric_constant": 4.81, "static_dielectric_constant": 26.9, "mean_born_charges_e": {"La": 4.43, "O": -2.59, "Ti": 4.89}}, "run_times": ["r²SCAN+rVV10 relaxation, perturbation theory with a field and Allen–Feldman sums in our DFT code (102 atoms): 589 s on 16 vCPUs (AMD EPYC)."]}